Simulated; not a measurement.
{"formula": "IrGe4", "space_group": "P3_121", "property": "vacancy", "of": {"defect": "Ge vacancy", "site": ["Ge", "3b", 0.0742, 0, "5/6"], "charge": 0}, "method": {"name": "r²SCAN supercell, relaxed in a fixed cell", "program": "dft", "known_error": "In 25 pure metals the vacancy's energy was 0.3 eV from the measured one on average and up to 1.1 eV off; no alloy or metallic compound was checked, and of magnetic compounds only two oxides, whose O vacancies were 0.3 and 0.9 eV too high."}, "notes": ["It is in a supercell of 60 atoms that repeats every 10.0 Å.", "An element's sites are numbered in the order in which the structure lists them.", "The values leave out spin–orbit coupling."], "caution": "Some of these results are doubtful; see the notes after them.", "values": {"formation_energy_with_its_atom_put_in_its_element_eV": 0.34, "the_same_with_no_atom_moved_eV": 1.19, "element_as": "Ge (space group Fd-3m)", "change_of_net_moment_muB": 0.0}, "structure": {"cell": {"a": 6.233, "c": 7.805}, "sites": [["Ir", "3a", 0.3172, 0, "1/3"], ["Ge", "3b", 0.0742, 0, "5/6"], ["Ge", "3b", 0.6156, 0, "5/6"], ["Ge", "6c", 0.2194, 0.4811, 0.9501]], "relaxed_in": "r²SCAN", "starting_structure": "a calculated one from the Materials Project"}, "ground_state": {"method": "r²SCAN", "program": "dft", "energy_above_hull_meV_per_atom": 38, "magnetic_order": "none"}, "notes_on_the_results": {"notes": ["Of the sites that DFT relaxed, the cheapest is Ge1.", "Relaxing moves the nearest atoms: 2 Ir by 0.11 Å outwards on average; 7 Ge by between 0.29 Å inwards and 0.11 Å outwards.", "A learned potential (PET-OMat) gave DFT its first guess, and found no other low minimum by pushing the atoms around this vacancy. Further sites were relaxed only with that potential, which puts Ge3 and Ge2 higher, though it can misrank them.", "The crystal lies above a mixture that has elemental Ge, so Ge's chemical potential in it may be above the element's, which would raise the energy by as much."]}, "run_times": {"this_property": ["The learned potential PET-OMat, relaxations of a supercell with a vacancy (59 atoms, 3 defect positions): 45 s on 16 vCPUs (AMD EPYC).", "r²SCAN relaxation in a fixed cell, 2 runs (18 k-points): 68 s (59 atoms, 4 steps) and 98 s (60 atoms, 5 steps) on 16 vCPUs (AMD EPYC).", "r²SCAN single point, 5 runs: from 42 s (59 atoms, 18 k-points) to 3.9 min (59 atoms, 144 k-points) on 16 vCPUs (AMD EPYC), summing to 9.7 min.", "r²SCAN single point (15 atoms, 72 k-points): 29 s on 4 vCPUs (AMD EPYC).", "Together these used 3.6 vCPU-hours.", "Its runs, timed or not, include those on the perfect crystal, but not any shared ones behind its element's energy."]}}